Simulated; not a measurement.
{"formula": "ZnScAlO4", "space_group": "Imma", "property": "band gap", "method": {"name": "HSE06, without phonons or spin–orbit coupling, but for the values that name the coupling", "program": "dft", "known_error": "In our tests on crystals other than halides to which it gave 4 to 6 eV, HSE06 missed 14 measured band gaps by 0.4 eV on average, nearly always too narrow, and 28 edges of absorption by as much, either way."}, "values": {"band_gap_eV": 5.2, "gap_type": "direct", "valence_top_at": "Γ", "conduction_bottom_at": "Γ", "least_direct_gap_eV": 5.2, "band_gap_with_spin_orbit_eV": 5.19}, "structure": {"cell": {"a": 5.839, "b": 6.059, "c": 8.416}, "sites": [["Zn", "4e", 0, 0.25, 0.6237], ["Sc", "4a", 0, 0, 0], ["Al", "4c", 0.25, 0.25, 0.25], ["O", "8h", 0, 0.0345, 0.248], ["O", "8i", 0.2387, 0.25, 0.0226]], "relaxed_in": "r²SCAN", "starting_structure": "a calculated one from the Alexandria database"}, "ground_state": {"method": "r²SCAN", "program": "dft", "energy_above_hull_meV_per_atom": 72, "band_gap_eV": 4.05, "magnetic_order": "none"}, "notes_on_the_results": {"notes": ["The gap with spin–orbit coupling is HSE06's, less the 0.01 eV that the coupling takes from the gap in r²SCAN on this structure."]}, "run_times": {"this_property": ["HSE06 single point with band energies (14 atoms, 45 k-points, bands at 4 k-points): 9 s on 16 vCPUs (AMD EPYC).", "r²SCAN+SOC single point with band energies (14 atoms, 4×4×4 k-mesh, with a search for the band edges over many further k-points): 7 s on 16 vCPUs (AMD EPYC).", "Together these used 4.3 vCPU-minutes.", "Of these, the runs added for a study of the band edges with spin–orbit coupling (methods run: r²SCAN+SOC) used 1.9 vCPU-minutes.", "A calculation may also rest on runs that weren't added for it."]}}